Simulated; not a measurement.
{"formula": "CuGa2AsSe2", "space_group": "I-4m2", "property": "point defect", "of": {"defect": "Cu vacancy"}, "method": {"name": "DD-RSH-CAM supercell at one k-point, with the atoms held where r²SCAN left them after a search in PBEsol, and corrected for its size", "program": "VASP 6.6.1, with our DFT code for the band gap and the permittivities, and pydefect 0.10.1 for the correction", "known_error": "This sort of defect wasn't checked systematically, but donors' levels deeper than 0.1 eV were 0.4 eV from measured ones on average, and anion vacancies' 0.2 eV."}, "notes": ["Those differ slightly, which adds to the error of any difference between the runs, and can by itself fail a check.", "A shallow level's depth isn't the hybrid's own, since the model takes its mass and permittivity from the study in r²SCAN.", "The remaining notes are on the crystal's structure and ground state.", "r²SCAN puts Cu's and Ag's filled d levels too high, so such a compound's gap is typically 0.6 to 1.1 eV too narrow, and can close."], "caution": "Some of these results are doubtful; see the notes after them.", "structure": {"cell": {"a": 3.963, "c": 16.921}, "sites": [["Cu", "2a", 0, 0, 0], ["Ga", "4e", 0, 0, 0.3337], ["As", "2c", 0, 0.5, 0.25], ["Se", "4f", 0, 0.5, 0.5803]], "relaxed_in": "r²SCAN", "starting_structure": "a calculated one, made by putting other elements into a structure from the Materials Project or the Crystallography Open Database and relaxing it with the learned potential PET-OMat"}, "values": {"host_band_gap_eV": 1.19, "stable_charges": [0, -1], "transition_levels": [{"charges": "0/-1", "above_valence_band_eV": 0.05, "below_conduction_band_eV": 1.14, "kind": "shallow acceptor"}]}, "ground_state": {"method": "r²SCAN", "program": "our DFT code", "energy_above_hull_meV_per_atom": 12, "magnetic_order": "none"}, "notes_on_the_results": {"notes": ["Charges from +1 to −1 were calculated, in a supercell of 54 atoms whose images lie 11.9 Å apart. There, at one mean-value k-point, away from Γ, VASP relaxed six defect structures with PBEsol, and then, with r²SCAN, the best at each charge that the defect held. A relaxation stops, often at its first step in the second functional, once it is predicted to gain under 4 meV more in the first or 8 meV in the second, and that gain is counted. One that runs out of steps may have up to 50 meV left. The size correction (after Kumagai and Oba) uses a static permittivity of 11.2 to 12.2 by axis, from our DFT code's perturbation theory with r²SCAN. That functional gives this crystal a direct gap of only 0.19 eV, so the permittivity is a rough one, from a coarse k-mesh that avoids the points of high symmetry.", "VASP then ran DD-RSH-CAM on two of the defect's structures and on the perfect cell, with the atoms held. Those are the states that were stable in r²SCAN or might become so, and the hybrid hasn't tested any other charge. The valence-band top is the perfect cell's highest level, moved by r²SCAN's step from its k-point to the true top, and the gap of 1.2 eV is DD-RSH-CAM's by our DFT code. DD-RSH-CAM's share of exact exchange falls from 100% at short range to 9% at long range, which is the inverse of the crystal's electronic permittivity, and is half way between at 0.4 Å. In our tests DD-RSH-CAM gives Cu₂O its measured gap, but makes those of CuCl, CuBr and CuI 0.5 to 0.8 eV too wide.", "As the Fermi level rises through the gap, the defect's charge goes from 0 to −1. (0/−1) is shallow: no deeper state of its hole was found, and a hydrogen-like model with a calculated band mass of 0.53 free-electron masses binds it by roughly 0.051 eV. No positive state was found to be stable in the gap.", "Counting from the valence-band top, the study from r²SCAN's energies, in HSE06's gap of 0.9 eV, has (0/−1) shallow, about 0.051 eV from the valence-band top by a hydrogen-like model.", "At a charge of −1, its 4 nearest Se (at first 2.40 Å away) move about 0.05 Å inwards.", "In DD-RSH-CAM some of the charge is in a band at a charge of 0, so that state is left out.", "These further numbers aren't settled. A state at a charge of 0 isn't counted, since some of the charge is in a band. If it is counted, then by DD-RSH-CAM's own states, at 0 and −1, (0/−1) lies 0.18 eV above the valence-band top. The energy of so spread a hole depends on the cell. At its one k-point, the perfect crystal's highest filled level lies 0.14 eV below the valence-band top, and the hole gains up to 0.15 eV by exchange with itself."]}, "run_times": {"this_property": ["Our DFT code, r²SCAN DFPT permittivity and Born charges with their ground state (6 atoms, 400 k-points, 3,200-point k-mesh for the density and further k-points of its own for the field's response): 57 s on 16 vCPUs (AMD EPYC).", "Our DFT code, RPA@r²SCAN dielectric matrix at one q-point with its ground state (6 atoms, 9 k-points, 1,193 empty bands, 150 eV screening cutoff): 34 s on 16 vCPUs (AMD EPYC).", "Our DFT code, DD-RSH-CAM single point (6 atoms, 147 k-points): 61 s on 16 vCPUs (AMD EPYC).", "Our DFT code, DD-RSH-CAM's screened stand-in single point with band energies (6 atoms, 147 k-points, bands at 1 k-point): 39 s on 16 vCPUs (AMD EPYC).", "Our DFT code, r²SCAN single point (6 atoms, 64 k-points): 6 s on 4 vCPUs (AMD EPYC).", "Our DFT code, HSE06 single point with band energies, 2 runs (6 atoms, 147 k-points): 45 s (bands at 1 k-point) and 72 s (bands at 3 k-points) on 16 vCPUs (AMD EPYC).", "Our DFT code, HSE06 single point (6 atoms, 147 k-points): 40 s on 16 vCPUs (AMD EPYC).", "Our DFT code, r²SCAN single point with band energies (6 atoms, 144 k-points, bands at 4 k-points): 8 s on 4 vCPUs (AMD EPYC).", "Our DFT code, r²SCAN DFPT permittivity and Born charges with their ground state (6 atoms, 64 k-points): 4.4 min on 4 vCPUs (AMD EPYC).", "Our DFT code, r²SCAN DFPT Γ-point phonons with their ground state (6 atoms, 64 k-points): 14 min on 4 vCPUs (AMD EPYC).", "pydefect, finite-size charge corrections, 6 runs: 2 to 3 s each on 4 vCPUs, summing to 14 s.", "Its runs, timed or not, include those on the perfect crystal, and the semilocal search for the defect's structures."]}}